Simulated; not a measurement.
{"formula": "RbAlW2O8", "space_group": "P-3m1", "property": "refractive index and optical absorption", "method": {"name": "r²SCAN by independent particles, moved to HSE06's gap, without excitons, local fields, phonons or spin–orbit coupling", "program": "dft", "known_error": "In our tests on 54 crystals with direct gaps over 1.2 eV, it missed the refractive index measured below the gap by 3% on average, while Abbe numbers were about a quarter too high, and absorption near the edge was often only half the measured."}, "notes": ["If p, d or f levels of W form a band edge, spin–orbit coupling mixes them, which can brighten a weak or forbidden transition, though not one that parity forbids, and can shrink the spread between polarisations.", "The onsets share the error of HSE06's gap. In our tests on 35 oxides of early transition metals to which it gave over 4 eV, HSE06's gap was always wider than the measured one, mostly an edge of absorption, by 1.0 eV on average.", "The remaining notes are on the crystal's structure and ground state.", "In a wide-gap oxide of Ti, V, Nb, Ta, Mo or W, the gap in r²SCAN is typically 0 to 15% below the measured edge of absorption, by our tests."], "values": {"refractive_index_at_long_wavelengths": 1.76, "electronic_permittivity": 3.09, "refractive_index_at_589_nm": 1.79, "refractive_index_at_589_nm_by_polarisation": {"across c": 1.77, "along c": 1.82}, "birefringence_at_long_wavelengths": 0.043, "birefringence_at_589_nm": 0.045, "abbe_number": 40, "onset_of_direct_absorption_at_1_per_μm_eV": 6.37, "onset_above_band_gap_eV": 0.06, "onset_of_direct_absorption_at_10_per_μm_eV": 6.52, "direct_absorption_at_589_nm_per_μm": 0, "efficiency_of_an_ideal_solar_cell_0.5_μm_thick_by_direct_absorption_percent": 0.0}, "structure": {"cell": {"a": 5.585, "c": 7.458}, "sites": [["Rb", "1a", 0, 0, 0], ["Al", "1b", 0, 0, 0.5], ["W", "2d", "1/3", "2/3", 0.2775], ["O", "2d", "1/3", "2/3", 0.0443], ["O", "6i", 0.1578, 0.8422, 0.3514]], "relaxed_in": "r²SCAN", "starting_structure": "a calculated one from the Open Quantum Materials Database"}, "ground_state": {"method": "r²SCAN", "program": "dft", "energy_above_hull_meV_per_atom": 14, "magnetic_order": "none"}, "notes_on_the_results": {"notes": ["Every transition is moved up by 1.10 eV, which makes the least direct gap 6.31 eV, as in HSE06. That is also its band gap.", "The transition across r²SCAN's least direct gap, at Γ, is forbidden or nearly so: its Kane energy 2|p|²/m is under 0.01 eV. The first transition at that point whose mean Kane energy is 1 eV or more lies 0.31 eV higher.", "Some polarisation reaches 1 per μm at 6.36 eV, and at 6.44 eV all of them do, a spread of 0.08 eV. By axis, it is first reached at 6.36 eV across c and 6.44 eV along c.", "Up to 13 eV, the mean ε₂, smoothed by 0.1 eV, has 5 peaks, of which the lowest in energy and the most prominent are 4.5 at 7.0 eV, 4.3 at 8.8 eV, 4.0 at 11.3 eV and 3.6 at 12.3 eV."]}, "run_times": {"this_property": ["HSE06 single point with band energies (12 atoms, 36 k-points, bands at 3 k-points): 10 s on 16 vCPUs (AMD EPYC).", "r²SCAN single point with independent-particle optics (12 atoms, 100 k-points, 96 bands, k·p interpolation between the k-points): 49 s on 4 vCPUs (Intel Xeon).", "r²SCAN single point with independent-particle optics (12 atoms, 100 k-points, 1 k-point for the optics, 36 empty bands): 6 s on 4 vCPUs (AMD EPYC).", "Together these used 6.3 vCPU-minutes."]}}